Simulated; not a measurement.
{"formula": "YNiC2", "space_group": "Amm2", "property": "relaxed structure and ground state", "method": {"name": "vdW-DF-cx", "program": "VASP 6.6.1", "in_general": "The crystal is relaxed with density functional theory in VASP, a plane-wave PAW code, using vdW-DF-cx, a nonlocal van der Waals functional, with spin. DFT starts from a learned potential's guess (PET-MAD or PET-OMat) where that lies near the starting structure, and from the starting structure too where the guess goes far. A few collinear magnetic orders are tried wherever a moment survives, and the relaxation keeps the starting symmetry unless such an order lowers it. All this is at 0 K, for perfectly ordered crystals, without zero-point energy, spin–orbit coupling or a Hubbard U. VASP gives the energies, forces and stresses, and our own optimiser moves the atoms and the cell, with the stress corrected for the finite cutoff."}, "values": {"volume_Å3_per_atom": 11.91, "density_g_per_cm3": 5.98, "formation_energy_eV_per_atom": -0.44, "band_gap_eV": 0.0, "magnetic_order": "none"}, "structure": {"cell": {"a": 3.557, "b": 4.491, "c": 5.963}, "sites": [["Y", "2a", 0, 0, 0], ["Ni", "2b", 0.5, 0, 0.3906], ["C", "4e", 0.5, 0.1533, 0.701]], "relaxed_in": "vdW-DF-cx", "starting_structure": "a calculated one from the Materials Project", "before_relaxation": {"space_group": "Amm2", "cell": {"a": 3.611, "b": 4.486, "c": 5.982}, "sites": [["Y", "2a", 0, 0, 0], ["Ni", "2b", 0.5, 0, 0.3897], ["C", "4e", 0.5, 0.1526, 0.6999]]}}, "notes_on_the_results": {"notes": ["Relaxed YNiC₂: space group Amm2, 4 atoms in the primitive cell, 11.91 Å³ per atom, 5.98 g/cm³", "Neighbours: Y has 8 C (4 at 2.61 and 4 at 2.65 Å) and 6 Ni (2 at 2.93 and 4 at 2.94 Å). Ni has 4 C (2 at 1.92 and 2 at 1.98 Å) and 6 Y (2 at 2.93 and 4 at 2.94 Å). C has 1 C at 1.38 Å, 2 Ni at 1.92 and 1.98 Å and 4 Y (2 at 2.61 and 2 at 2.65 Å). The shortest Y–Y distance is 3.56 Å and Ni–Ni 3.56 Å.", "Formation energy: −0.440 eV per atom, from hcp Y (space group P6_3/mmc), ferromagnetic fcc Ni (space group Fm-3m) and graphite (space group P6_3/mmc).", "Magnetism: no moments. No lower state came from starting with parallel spins.", "Band gap (vdW-DF-cx): none, so it is a metal. The density of states at the Fermi level, averaged over about 0.1 eV, is 0.30 per eV per atom."]}, "run_times": {"this_calculation": ["VASP, vdW-DF-cx single point, 4 runs (4 atoms, light settings): from 28 s (504 k-points) to 3.6 min (105 k-points, spin-polarised) on 16 vCPUs, summing to 8.6 min.", "The learned potential PET-OMat, finite-difference Hessian to precondition DFT's relaxation, 2 runs (4 atoms): 8 to 10 s each on 4 vCPUs (AMD EPYC).", "VASP, vdW-DF-cx relaxation, 2 runs (4 atoms, 5 steps): 2.0 min (448 k-points) and 5.0 min (2,352 k-points) on 16 vCPUs.", "VASP, vdW-DF-cx single point with band energies (4 atoms, 972 k-points, bands at 386 k-points): 90 s on 16 vCPUs (Intel Xeon).", "Together these used 4.6 vCPU-hours."]}}